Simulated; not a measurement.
{"formula": "K2BaCdBiSb", "space_group": "Pmc2_1", "property": "band gap", "method": {"name": "HSE06, without phonons or spin–orbit coupling, but for the values that name the coupling", "program": "dft", "known_error": "In our tests on 27 semiconductors to which it gave under 1 eV, HSE06 missed the measured gap by 0.2 eV on average."}, "notes": ["The change that spin–orbit coupling makes to the gap is from HSE06 made self-consistent with it.", "The gap with the coupling is the one to compare with measurement.", "In our tests on 16 gaps under 4 eV, HSE06 with the coupling was 0.2 eV narrower than measured on average, and it can be 1 eV narrower in an ionic crystal."], "caution": "Some of these results are doubtful; see the notes after them.", "structure": {"cell": {"a": 5.097, "b": 9.946, "c": 8.521}, "sites": [["K", "2a", 0, 0.1651, 0], ["K", "2b", 0.5, 0.0762, 0.3187], ["Ba", "2a", 0, 0.4508, 0.3429], ["Cd", "2b", 0.5, 0.3259, 0.691], ["Bi", "2a", 0, 0.1767, 0.6014], ["Sb", "2b", 0.5, 0.3884, 0.0544]], "relaxed_in": "r²SCAN+rVV10", "starting_structure": "a calculated one from the Open Quantum Materials Database"}, "values": {"band_gap_eV": 0.43, "gap_type": "direct", "valence_top_at": "Γ", "conduction_bottom_at": "Γ", "least_direct_gap_eV": 0.43, "band_gap_with_spin_orbit_eV": 0.05, "least_direct_gap_with_spin_orbit_eV": 0.05}, "ground_state": {"method": "r²SCAN+rVV10", "program": "dft", "energy_above_hull_meV_per_atom": 0, "band_gap_eV": 0.3, "band_gap_with_spin_orbit_eV": 0.0, "magnetic_order": "none"}, "notes_on_the_results": {"notes": ["In so narrow a gap the coupling may have inverted the bands, which this calculation doesn't check."]}, "run_times": {"this_property": ["HSE06 single point (12 atoms, 32 k-points): 12 s on 32 vCPUs (AMD EPYC).", "HSE06 single point with band energies, 2 runs (12 atoms, bands at 2 k-points): 17 s (24 k-points) and 35 s (8 k-points) on 16 vCPUs.", "HSE06+SOC single point (12 atoms, 24 k-points): 2.2 min on 16 vCPUs (AMD EPYC).", "HSE06+SOC single point with band energies, 3 runs (12 atoms, 24 k-points, bands at 5 k-points): 11 to 13 min each on 16 vCPUs (Intel Xeon), summing to 34 min.", "Together these used 10 vCPU-hours."]}}